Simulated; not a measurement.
{"formula": "LaNi4Ga8", "space_group": "I4/mmm", "property": "Bader charges", "method": {"name": "r²SCAN, with Bader's analysis of the density", "program": "our DFT code", "known_error": "In our tests on over 100 crystals, our DFT code's and VASP's mean charges of an element differed by 0.01 e in the median, and by about 0.3 e at most, in perchlorates, where our DFT code's match a calculation with all the electrons."}, "notes": ["A Bader charge is not an oxidation state: in a salt it's usually smaller, and in an alloy it also counts how the atoms share the space.", "Our own script averages the atoms' charges, and gives any maximum of the density on a bond between two like atoms of a non-metal or metalloid to those atoms.", "Electrons between the atoms, as in an electride, count as an atom's unless the density has a maximum there."], "values": {"mean_charges_e": {"La": 1.36, "Ni": -0.39, "Ga": 0.03}, "mean_basin_volumes_Å3": {"La": 19.9, "Ni": 13.2, "Ga": 14.8}}, "structure": {"cell": {"a": 8.641, "c": 5.121}, "sites": [["La", "2a", 0, 0, 0], ["Ni", "8f", 0.25, 0.25, 0.25], ["Ga", "8i", 0.3466, 0, 0], ["Ga", "8j", 0.2727, 0.5, 0]], "relaxed_in": "r²SCAN", "starting_structure": "a calculated one from the Alexandria database"}, "ground_state": {"method": "r²SCAN", "program": "our DFT code", "energy_above_hull_meV_per_atom": 97, "magnetic_order": "none"}, "run_times": {"this_property": ["Our DFT code, r²SCAN single point with Bader charges (13 atoms, 500 k-points): 99 s on 4 vCPUs (Intel Xeon)."]}}